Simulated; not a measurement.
{"formula": "CoAs3", "space_group": "Im-3", "property": "the optical frequencies, with the atoms that move in each", "method": {"name": "lattice dynamics at Γ, starting from the crystal as relaxed in revPBE+D3", "program": "our DFT code", "run_in": "revPBE+D3", "as_run": ["Our DFT code calculated the vibrations at Γ by perturbation theory in revPBE+D3, for the relaxed crystal."], "in_general": "The harmonic frequencies at the zone centre of the primitive cell are calculated in the ground state's own method and magnetic order, for a metal or an insulator. They leave out the longitudinal shift, anharmonicity and the rest of the zone, so they can't show that a crystal is stable. Against 15 or more crystals' measurements, r²SCAN's and HSE06's highest frequency was typically 2 or 3% off, more if soft. Our DFT code gives the force constants, or VASP the forces on displaced atoms, from which our own scripts take them. The scripts impose the crystal's symmetry and the acoustic sum rule, and find the modes."}, "notes": ["Our DFT code calculated the vibrations at Γ by perturbation theory in revPBE+D3, for the relaxed crystal."], "structure": {"cell": {"a": 8.122}, "sites": [["Co", "8c", 0.25, 0.25, 0.25], ["As", "24g", 0, 0.1515, 0.3413]], "relaxed_in": "revPBE+D3", "starting_structure": "a measured one from the Crystallography Open Database"}, "values": {"lowest_optical_vibration_at_Γ_in_cm⁻¹": 118, "highest_vibration_at_Γ_without_the_longitudinal_shift_in_cm⁻¹": 341}, "notes_on_the_results": {"notes": ["Optical vibrations at Γ in cm⁻¹, each with the element that has the largest share of its kinetic energy: 118 (×3, 97% As), 122 (×3, 100% As), 158 (63% As), 167 (×3, 83% As), 172 (×3, 100% As), 184 (×2, 64% As), 205 (×2, 100% As), 216 (×3, 92% As), 226 (100% As), 228 (×3, 100% As), 252 (×3, 65% As), 267 (×3, 100% As), 270 (100% As), 279 (×2, 100% As), 304 (×3, 78% Co), 315 (63% Co), 319 (×3, 65% Co), 333 (×2, 64% Co), 341 (×3, 74% Co).", "Each element's frequency in cm⁻¹, if one of its atoms moved in every primitive cell, all in step, with the other atoms held, as a root mean square over sites and directions: Co 289 and As 215. The root mean square of all the frequencies at Γ, with the three acoustic ones as zero, is 236 cm⁻¹."]}, "run_times": {"this_calculation": ["Our DFT code, revPBE+D3 DFPT Γ-point phonons with their ground state (16 atoms, 7×7×7 k-mesh): 10 min on 16 vCPUs (AMD EPYC)."]}}